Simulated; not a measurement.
{"formula": "InSb", "space_group": "F-43m", "property": "the optical frequencies, with the atoms that move in each", "method": {"name": "lattice dynamics at Γ, starting from the crystal as relaxed in PBEsol", "program": "our DFT code", "run_in": "PBEsol", "as_run": ["Our DFT code calculated the vibrations at Γ by perturbation theory in PBEsol, for the relaxed crystal."], "in_general": "The harmonic frequencies at the zone centre of the primitive cell are calculated in the ground state's own method and magnetic order, for a metal or an insulator. They leave out the longitudinal shift, anharmonicity and the rest of the zone, so they can't show that a crystal is stable. Against 15 or more crystals' measurements, r²SCAN's and HSE06's highest frequency was typically 2 or 3% off, more if soft. Our DFT code gives the force constants, or VASP the forces on displaced atoms, from which our own scripts take them. The scripts impose the crystal's symmetry and the acoustic sum rule, and find the modes."}, "notes": ["Our DFT code calculated the vibrations at Γ by perturbation theory in PBEsol, for the relaxed crystal."], "values": {"lowest_optical_vibration_at_Γ_in_cm⁻¹": 173, "highest_vibration_at_Γ_without_the_longitudinal_shift_in_cm⁻¹": 173}, "structure": {"cell": {"a": 6.519}, "sites": [["In", "4a", 0, 0, 0], ["Sb", "4c", 0.25, 0.25, 0.25]], "relaxed_in": "PBEsol", "starting_structure": "a measured one from the Crystallography Open Database"}, "notes_on_the_results": {"notes": ["Optical vibrations at Γ in cm⁻¹: 173 (×3). Its kinetic energy is 51% In and 49% Sb.", "Each element's frequency in cm⁻¹, if one of its atoms moved in every primitive cell, all in step, with the other atoms held, as a root mean square over sites and directions: In 124 and Sb 121. The root mean square of all the frequencies at Γ, with the three acoustic ones as zero, is 123 cm⁻¹."]}, "run_times": {"this_calculation": ["Our DFT code, PBEsol DFPT Γ-point phonons with their ground state (2 atoms, 14×14×14 k-mesh): 28 s on 4 vCPUs (Intel Xeon)."]}}